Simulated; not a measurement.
{"formula": "KAgZnS2", "space_group": "Cmme", "property": "orbital make-up of the electronic states", "method": {"name": "r²SCAN+rVV10, with Löwdin's projections of the states", "program": "our DFT code", "known_error": "In our tests on 61 crystals, our DFT code and VASP agreed within 0.05 eV on a centre and 1 point on a share nine times in ten, but another choice of orbitals often changes a share by 10 to 60% of itself, and typically moves a centre by 0.1 eV, or by 0.3 for an early metal's d and 0.7 for a metal's p."}, "notes": ["Our DFT code projects the states on free atoms' orbitals, made orthogonal by Löwdin's method, and our own script averages over energy, so counts and shares are approximate.", "A shell's centre is the mean energy of the middle 80% of its filled states, over all its element's atoms, and its marks are the means around their 10% and 90% points. Its count includes its share of the bonds, so a formally empty shell has one too.", "In our tests against measurement (in arXiv:1505.05245 and arXiv:2007.11150), r²SCAN put the d states of Zn and Cd 1.6 to 3.2 eV too high.", "Energies are from the valence-band top, and states are counted down to −12 eV, or −17 for K 3p, Zn 3d and S 3p. A shell may have gaps between its marks, so its centre is a mean and needn't be a level. Weight in a distant band can pull a mark far out, and the centre too.", "The shares of the highest filled and the lowest empty state are means over any states that are degenerate with them. Those within 0.3 eV can differ, since a flatter band nearby can outweigh that state.", "The remaining notes are on the crystal's structure and ground state.", "r²SCAN+rVV10 puts Cu's and Ag's filled d levels too high, so such a compound's gap is typically 0.6 to 1.1 eV too narrow, and can close."], "caution": "Some of these results are doubtful; see the notes after them.", "values": {"filled_shells": {"K 3p": {"electrons_per_atom": 6.0, "centre_eV": -14.13, "lower_mark_eV": -14.2, "upper_mark_eV": -14.0}, "Ag 4d": {"electrons_per_atom": 9.8, "centre_eV": -3.9, "lower_mark_eV": -5.0, "upper_mark_eV": -2.4}, "Zn 3d": {"electrons_per_atom": 10.0, "centre_eV": -6.64, "lower_mark_eV": -6.9, "upper_mark_eV": -5.9}, "S 3p": {"electrons_per_atom": 5.2, "centre_eV": -2.65, "lower_mark_eV": -5.4, "upper_mark_eV": -1.0}}, "shares_within_0.3_eV_of_the_valence_band_top_percent": {"S 3p": 53, "Ag 4d": 34, "Zn 3d": 1, "the rest": 12}, "shares_within_0.3_eV_of_the_conduction_band_bottom_percent": {"S 3p": 14, "Ag 4d": 7, "the rest": 79}, "shares_of_the_highest_filled_state_percent": {"S 3p": 52, "Ag 4d": 36, "the rest": 12}, "shares_of_the_lowest_empty_state_percent": {"S 3p": 11, "Ag 4d": 8, "the rest": 81}}, "structure": {"cell": {"a": 5.749, "b": 13.104, "c": 6.248}, "sites": [["K", "4g", 0, 0.25, 0.2627], ["Ag", "4c", 0, 0, 0], ["Zn", "4b", 0.25, 0, 0.5], ["S", "8m", 0, 0.109, 0.6974]], "relaxed_in": "r²SCAN+rVV10", "starting_structure": "a calculated one from the Alexandria database"}, "ground_state": {"method": "r²SCAN+rVV10", "program": "our DFT code", "energy_above_hull_meV_per_atom": 32, "magnetic_order": "none"}, "notes_on_the_results": {"notes": ["The highest energy at which K 3p holds most of the states is −14.01 eV, and the next band begins 0.50 eV above that.", "The rest of the states lies in shells that aren't named, such as most elements' outer s, or in no orbital, as between the atoms. At the conduction-band bottom it is so large that the named shells are a poor description. Most metals' empty p shells aren't projected on, so their neighbours' counts and shares take in part of that weight.", "The remaining notes are on the crystal's structure and ground state.", "The crystal's relaxation began in space group P2/c with 10 atoms in the primitive cell, and ended within 0.03 Å of the higher symmetry of space group Cmme."]}, "run_times": {"this_property": ["Our DFT code, r²SCAN+rVV10 single point with density of states (10 atoms, 80 k-points, 891-point k-mesh for the density of states): 48 s on 16 vCPUs (Intel Xeon)."]}}